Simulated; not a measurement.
{"formula": "NpSn2F8", "space_group": "C2/m", "property": "relaxed structure and formation energy", "method": {"name": "r²SCAN+rVV10", "program": "dft", "known_error": "On compounds of Pa to Cm in our tests, with or without rVV10, it missed over 50 measured formation enthalpies by 0.07 to 0.08 eV per atom and 147 volumes by 2.2% on average."}, "notes": ["The values with spin–orbit coupling rest on a further run, with no atom moved and the spins started along c. All the others leave it out. With Pa to Cm we haven't tested the coupling's effect on the formation energy against measurement, and it can differ much between functionals and between programs.", "The hull is built from a list of measured and predicted phases of these elements, in the same method. Most of those were relaxed by a learned potential and then loosely by DFT, which in a few left the potential's cell as it was.", "In our tests the cohesive energies of Th to Cm missed by up to 1 eV per atom.", "A label such as F1 counts that element's sites, in the structure's order.", "The formation energy is relative to α-Np, grey Sn and F₂ molecules.", "Our list of phases has no other structure of this formula, so none was compared.", "A partly filled 5f shell has several states in r²SCAN, and a calculation can end in one that is up to 0.1 eV per atom above the lowest, with another gap and another ranking of the magnetic orders.", "The moments on neptunium are the spins alone, without the orbital moment, which opposes the spin and is usually as large or larger. The real moments on neptunium, and their order, may be quite different, or they may vanish.", "Neptunium has no stable isotope, so this crystal is radioactive.", "With spin–orbit coupling a gap in r²SCAN+rVV10 is usually too narrow, so it needn't be nearer the real one than the gap without.", "r²SCAN+rVV10 can choose the wrong magnetic order, or give one to a crystal that really has none."], "caution": "Some of these results are doubtful; see the notes after them.", "structure": {"cell": {"a": 14.793, "b": 4.006, "c": 5.718, "beta": 112.56}, "sites": [["Np", "2a", 0, 0, 0], ["Sn", "4i", 0.3216, 0, 0.3484], ["F", "4i", 0.0992, 0, 0.4193], ["F", "4i", 0.1405, 0, 0.9688], ["F", "4i", 0.2863, 0, 0.676], ["F", "4i", 0.5048, 0, 0.7909]], "relaxed_in": "r²SCAN+rVV10", "before_relaxation": {"source": "a calculated one from the Alexandria database", "space_group": "C2/m", "cell": {"a": 15.406, "b": 4.064, "c": 5.893, "beta": 110.36}, "sites": [["Np", "2a", 0, 0, 0], ["Sn", "4i", 0.3313, 0, 0.3831], ["F", "4i", 0.1001, 0, 0.4013], ["F", "4i", 0.1279, 0, 0.9396], ["F", "4i", 0.2779, 0, 0.6764], ["F", "4i", 0.495, 0, 0.7871]]}}, "values": {"formation_energy_eV_per_atom": -3.127, "energy_above_hull_meV_per_atom": 51, "cohesive_energy_eV_per_atom": 4.85, "band_gap_eV": 1.38, "gap_is_direct": true, "least_direct_gap_eV": 1.38, "density_g_per_cm3": 6.65, "volume_Å3_per_atom": 14.22, "magnetic_order": "ferromagnetic", "kind_of_order_is_decided_in_this_method": false, "net_moment_μB_per_formula_unit": 3.0, "formation_energy_with_spin_orbit_eV_per_atom": -3.118, "band_gap_with_spin_orbit_eV": 1.28, "dimensions_of_bonding": 1, "is_polar": false, "nearest_neighbours_Å": {"Sn–F": 2.13, "Np–F": 2.15}, "neighbours": {"Np": "8 F (2 at 2.15, 2 at 2.28 and 4 at 2.35 Å) [distorted NpF₈ cube]", "Sn": "6 F (1 at 2.13 and 5 at 2.44 to 2.73 Å) [4 more F at 2.90 to 2.97 Å]", "F1": "1 Np at 2.28 Å and 2 Sn at 2.44 Å", "F2": "1 Np at 2.15 Å and 1 Sn at 2.73 Å", "F3": "3 Sn (1 at 2.13 and 2 at 2.53 Å)", "F4": "2 Np at 2.35 Å (117° apart)"}, "shortest_distances_of_other_pairs_Å": {"Sn–Sn": 3.78}, "lowest_mixture_of_other_formulas": [{"formula": "Sn3F8", "space_group": "P2_1/c", "share_of_atoms": 0.5, "formation_energy_eV_per_atom": -2.616, "structure_is_from": "the Materials Project"}, {"formula": "NpF3", "space_group": "P6_3cm", "share_of_atoms": 0.364, "formation_energy_eV_per_atom": -4.224, "structure_is_by_analogy": true}, {"formula": "SnF2", "space_group": "Pbcn", "share_of_atoms": 0.136, "formation_energy_eV_per_atom": -2.446, "structure_is_from": "our own calculations"}], "energy_above_that_mixture_meV_per_atom": 51}, "notes_on_the_results": {"notes": ["DFT reaches this structure both by itself and after a learned potential has taken the relaxation's first steps. No distortion of lower symmetry was looked for, except any that an order of spins or orbitals brings, so the crystal may be unstable against one.", "Through its 8 F, Np shares edges with 2 Np, and corners with 6 Sn. Through its 6 F, Sn shares edges with 4 Sn, and corners with 3 Np.", "The strongest bonds, judged by their lengths, form chains, and the shortest contact between those is Sn–F at 2.53 Å.", "The SnF₂ in the mixture lies 5 meV per atom below a measured form, which is in space group C2/c (COD 1523455).", "The magnetic order is undecided, since the lowest states are too close to rank with confidence.", "The gap depends on the order: in r²SCAN+rVV10 and on the same k-points, another state, with opposed spins and no net moment, has a gap that is 0.08 eV wider.", "The band gap is direct, at the zone-boundary point k = (0.5, 0.5, −0.5). Both edges of the gap belong to the majority spin. The conduction bands are as low at the zone-boundary point k = (0.5, 0.5, 0), to within 0.01 eV. r²SCAN puts the filled 5f levels of neptunium too high and the empty ones too low, so the real gap may be much wider than r²SCAN's, as it was by 1.5 to 2 eV in our tests of three dioxides. Here k is in the reciprocal axes of the conventional cell."]}, "run_times": {"relaxation_and_ground_state": ["The learned potential PET-OMat, first guess at the structure, which DFT may not use (11 atoms): 14 s on 4 vCPUs (AMD EPYC).", "r²SCAN+rVV10 single point, 8 runs: from 16 s (11 atoms, 48 k-points, light settings) to 53 s (11 atoms, 60 k-points, spin-polarised) on 4 vCPUs (Intel Xeon), summing to 4.4 min.", "r²SCAN+rVV10 single point, 3 runs (spin-polarised, light settings): from 12 s (22 atoms, 24 k-points) to 40 s (44 atoms, 12 k-points) on 16 vCPUs (Intel Xeon), summing to 69 s.", "r²SCAN+rVV10 relaxation, unconverged (11 atoms, 48 k-points, spin-polarised, 30 steps): 3.5 min on 16 vCPUs (AMD EPYC).", "r²SCAN+rVV10 relaxation, 7 runs (spin-polarised): from 21 s (11 atoms, 48 k-points, 2 steps) to 7.2 min (44 atoms, 90 k-points, 2 steps) on 16 vCPUs, summing to 13 min.", "r²SCAN+rVV10 single point with band energies, 2 runs (11 atoms, 360 k-points, spin-polarised): 26 s (bands at 47 k-points) and 44 s (bands at 112 k-points) on 16 vCPUs.", "r²SCAN+rVV10 single point with band energies (11 atoms, 48 k-points, bands at 17 k-points, spin-polarised): 24 s on 4 vCPUs (AMD EPYC).", "r²SCAN+rVV10+SOC single point with band energies, 2 runs (11 atoms, 48 k-points): 37 s (bands at 17 k-points) and 2.6 min (with a search for the band edges over many further k-points) on 16 vCPUs (Intel Xeon).", "Together these used 6.2 vCPU-hours."]}}